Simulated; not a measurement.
{"formula": "Sc2ZnAl3", "space_group": "Fmmm", "property": "electric field gradients and quadrupole couplings", "method": {"name": "r²SCAN", "program": "dft", "known_error": "In our tests on 74 crystals, 83 quadrupole couplings of various elements lay typically 10% from the measured ones, and within 25% four times in five, though small ones can be far off."}, "notes": ["The gradients are for atoms at rest. Vzz is the tensor's principal value of largest size. A coupling is the size of eQVzz/h, for the isotope's tabulated quadrupole moment Q (Stone, IAEA, INDC(NDS)-0833, 2021). A site's number counts its element's sites in the structure's order."], "caution": "Some of these results are doubtful; see the notes after them.", "structure": {"cell": {"a": 6.415, "b": 8.808, "c": 15.257}, "sites": [["Sc", "8f", 0.25, 0.25, 0.25], ["Sc", "8g", 0.2497, 0, 0], ["Zn", "8i", 0, 0, 0.3331], ["Al", "8i", 0, 0, 0.1689], ["Al", "16m", 0, 0.2467, 0.4154]], "relaxed_in": "r²SCAN", "starting_structure": "a calculated one from the Alexandria database"}, "values": {"sites": {"Sc1": {"Vzz_1e21_V_per_m2": -3.43, "asymmetry": 0.03, "isotope": "45Sc", "quadrupole_coupling_size_MHz": 18.2, "highest_NQR_line_MHz": 3.9}, "Sc2": {"Vzz_1e21_V_per_m2": -3.27, "asymmetry": 0.04, "isotope": "45Sc", "quadrupole_coupling_size_MHz": 17.4, "highest_NQR_line_MHz": 3.73}, "Zn": {"Vzz_1e21_V_per_m2": 3.66, "asymmetry": 0.02, "isotope": "67Zn", "quadrupole_coupling_size_MHz": 10.8, "highest_NQR_line_MHz": 3.24}, "Al1": {"Vzz_1e21_V_per_m2": 2.38, "asymmetry": 0.01, "Vzz_axis": "along a", "isotope": "27Al", "quadrupole_coupling_size_MHz": 8.45, "highest_NQR_line_MHz": 2.53}, "Al2": {"Vzz_1e21_V_per_m2": 2.16, "asymmetry": 0.02, "Vzz_axis": "along a", "isotope": "27Al", "quadrupole_coupling_size_MHz": 7.66, "highest_NQR_line_MHz": 2.3}}}, "ground_state": {"method": "r²SCAN", "program": "dft", "energy_above_hull_meV_per_atom": 16, "magnetic_order": "none"}, "notes_on_the_results": {"notes": ["By Löwdin's projections, Al1's p orbital along the axis of Vzz holds 0.93 electrons, and the two across it 0.91 each on average; Al2's p orbital along the axis of Vzz holds 0.79 electrons, and the two across it 0.91 each on average. These counts move charge from anions to cations, so they compare only between sites with like neighbours, and to about 0.03 electron. In our tests an imbalance of under 0.2 electron followed the gradient poorly.", "At Sc1, Sc2 and Zn, a coarser mesh of k-points may change the gradient by up to a quarter, or by 0.04 × 10²¹ V/m² where it is small.", "The remaining notes are on the crystal's structure and ground state.", "Another structure of this formula, one built by analogy with a form of Zr₂ZnAl₃, in space group R-3m, lies 14 meV per atom below the crystal."]}, "run_times": {"this_property": ["r²SCAN single point with electric field gradients, 2 runs (12 atoms): 9 s (1,024 k-points) and 9 s (504 k-points) on 16 vCPUs.", "r²SCAN single point (12 atoms, 504 k-points): 9 s on 16 vCPUs (AMD EPYC).", "Together these used 7.2 vCPU-minutes."]}}